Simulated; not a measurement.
{"formula": "CdCrSnS4", "space_group": "Imma", "property": "electric field gradients and quadrupole couplings", "method": {"name": "r²SCAN", "program": "dft", "known_error": "In our tests on 74 crystals, none a known magnet or with a U, 83 quadrupole couplings lay typically 10% from the measured ones, but small ones can be far off, and in four salts with nearly degenerate d orbitals Fe's Mössbauer splittings were mostly 1.6 to 3 times too large."}, "notes": ["The gradients are for atoms at rest. Vzz is the tensor's principal value of largest size. A coupling is the size of eQVzz/h, for the isotope's tabulated quadrupole moment Q (Stone, IAEA, INDC(NDS)-0833, 2021). A site's number counts its element's sites in the structure's order.", "Spin–orbit coupling is left out, which can move the gradients at and beside Sn. In our tests it moved some heavy elements' by next to nothing, and Bi's in Bi₂Se₃ by over half.", "The gradients are those of the magnetic state, whose order, uneven filling of the orbitals or slight distortion can give a site a gradient or an asymmetry that the structure's symmetry forbids. Where it makes a site's atoms differ, the largest is given. An NQR line leaves out the hyperfine field of that order, which would split it.", "The remaining notes are on the crystal's structure and ground state.", "Without a U, r²SCAN can turn an insulating sulfide or selenide with moments into a metal, as r²SCAN did GaV₄S₈ in our tests, though most such metals had no gap in HSE06 either.", "r²SCAN can give a metal moments that are too large, or that the real one lacks, and can choose the wrong order."], "caution": "Some of these results are doubtful; see the notes after them.", "values": {"sites": {"Cd": {"Vzz_1e21_V_per_m2": 3.94, "asymmetry": 0.04}, "Cr": {"Vzz_1e21_V_per_m2": -1.98, "asymmetry": 0.57, "isotope": "53Cr", "quadrupole_coupling_size_MHz": 7.17, "highest_NQR_line_MHz": 3.77}, "Sn": {"Vzz_1e21_V_per_m2": -3.3, "asymmetry": 0.53}, "S1": {"Vzz_1e21_V_per_m2": -2.88, "asymmetry": 0.37, "Vzz_axis": "along a", "isotope": "33S", "quadrupole_coupling_size_MHz": 4.83, "highest_NQR_line_MHz": 2.47}, "S2": {"Vzz_1e21_V_per_m2": 0.99, "asymmetry": 0.7, "Vzz_axis": "at 81° to its shortest bond (to Cr)", "isotope": "33S", "quadrupole_coupling_size_MHz": 1.66, "highest_NQR_line_MHz": 0.893}}}, "structure": {"cell": {"a": 7.405, "b": 7.564, "c": 10.775}, "sites": [["Cd", "4e", 0, 0.25, 0.6297], ["Cr", "4c", 0.25, 0.25, 0.25], ["Sn", "4a", 0, 0, 0], ["S", "8h", 0, 0.0362, 0.2447], ["S", "8i", 0.2462, 0.25, 0.0278]], "relaxed_in": "r²SCAN", "starting_structure": "a calculated one from the Alexandria database"}, "ground_state": {"method": "r²SCAN", "program": "dft", "energy_above_hull_meV_per_atom": 67, "magnetic_order": "ferromagnetic"}, "notes_on_the_results": {"notes": ["At S2, a coarser mesh of k-points changes the gradient by 6%.", "By Löwdin's projections, S1's p orbital along the axis of Vzz holds 1.64 electrons, and the two across it 1.59 each on average; S2's p orbital along the axis of Vzz holds 1.61 electrons, and the two across it 1.59 each on average. These counts move charge from anions to cations, so they compare only between sites with like neighbours, and to about 0.03 electron. In our tests an imbalance of under 0.2 electron followed the gradient poorly.", "At Cd, Cr and Sn, a coarser mesh of k-points may change the gradient by up to a quarter, or by 0.04 × 10²¹ V/m² where it is small."]}, "run_times": {"this_property": ["r²SCAN single point with electric field gradients, 2 runs (14 atoms, spin-polarised): 30 s (300 k-points) and 94 s (600 k-points) on 16 vCPUs (Intel Xeon).", "r²SCAN single point (14 atoms, 300 k-points, spin-polarised): 41 s on 16 vCPUs (Intel Xeon).", "Together these used 44 vCPU-minutes."]}}